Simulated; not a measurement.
{"step": "CH2CHCHCH* → CHCHCHCH* + H*", "face": "Ru(0001)", "about": "Part of a network of reactions for the thermal atomic layer deposition of Ru on itself. The slab was cut from the crystal at rev-vdW-DF2's lattice (a = 2.711, c = 4.276 Å), and is 6.4 Å thick, with its lowest 50% of atoms held. In rev-vdW-DF2's tests of this slab with Cl, CO and an adatom, a finer k-mesh than the energies' moved an energy of adsorption by up to 0.01 eV (0.5%), a wider cell (where the site was the same) by 0.01 eV (0.6%), and more held layers by 0.07 eV (3.3%), where the percentages are of those energies' mean size.", "method": "Plane-wave PAW DFT in our DFT code. rev-vdW-DF2 made the structures and vibrations, from starts that learned potentials proposed, and r²SCAN+rVV10, optB88-vdW and RPBE are single points on those structures. optB88-vdW is close kin to rev-vdW-DF2, so their agreement shows little, and RPBE has no dispersion, so it binds large fragments too weakly. A star marks what is adsorbed. Each fragment is alone in its cell on a clean face, where a film that grows is crowded and rough. Energies are electronic, with no zero-point energy unless they say so. The slab is Ru64, with its lowest 32 atoms held, in a cell of 1.02 nm² by 22.5 Å, with a dipole correction. Its k-mesh is 2×2 shifted for structures and 3×3 shifted for energies, which are extrapolated from a Gaussian smearing of 0.2 eV. Each energy had a search for lower electronic states. rev-vdW-DF2's also tested for a magnet, and the other methods have spin only where it found one. Wavenumbers are with the slab held still, so by the reduced mass the stretch of a bond to one of its atoms is too low, by up to about half where that atom is much the lighter. Reactants and products are each at their lowest found, and apart, from runs that aren't among those timed here. Atoms count as bonded within 1.22 times the sum of their covalent radii plus 0.1 Å, and hollows of different stacking aren't told apart.", "search": "The learned potential PET-MAD began 18 scans and 40 guesses with the bonds half made, and refined the lowest, which it also tried at 24 other places. Another learned potential climbed from 32 copies of the lowest tops. DFT tried 2 of the lowest paths, and a lower one may exist. Moves between sites and conformers are taken to be faster than the step. One calculator jumped between all these structures, which is the likely cause of any warning on its trajectory's energy.", "known_errors": ["Against 15 barriers of small molecules on Ru, Rh, Ir and NiAl, derived from measurements (three are those of functionals that match molecular beams, one of them RPBE), the mean absolute error was 0.41 eV (46% of the mean size) in rev-vdW-DF2, 0.50 (55%) in r²SCAN+rVV10, 0.35 (39%) in optB88-vdW and 0.16 (18%) in RPBE. On average rev-vdW-DF2 put the 7 from the gas 0.56 eV (77%) too low, the 5 splittings on the surface 0.29 eV (31%) too low and the 3 recombinations 0.28 eV (22%) too high. In rev-vdW-DF2, 29 differences between them of over 0.2 eV (0.87 on average) were 58% off, and 86% had the right sign. So rev-vdW-DF2 missed our pass mark (0.2 eV and 25%, with differences under 50% off and 85% right in sign). RPBE met it. Trends between faces are barely tested. No measured case had a halogen, a precursor or a large ligand, or was on Mo or a silicide.", "A random 162 steps were searched again on PET-MAD alone, about three times as hard and from another seed. In rev-vdW-DF2 its top was over 0.1 eV lower (about 14% of a typical barrier) in 24, and that much higher in 11. Only 10 of the lower ones were converged saddles that lead to the products, and those were at most 0.5 eV lower.", "As a test of the program alone, VASP made r²SCAN+rVV10 single points on the same structures for 1099 steps of smaller fragments without spin. Its barriers differed from our DFT code's by a mean 0.004 eV (0.6% of their mean size), and by at most 0.03."], "outcome": "The top is a saddle that was converged on DFT's forces, with a negative curvature along its mode. DFT relaxations from its two sides gave the structures before and after it. Those could stop at 0.05 eV/Å, so either may be a shelf and no true minimum.", "top_above_the_reactants_eV": {"rev-vdW-DF2": 0.32, "r²SCAN+rVV10": 0.28, "optB88-vdW": 0.48, "RPBE": 0.47, "range": "0.20 eV, 52% of their mean size (0.20 eV without RPBE)"}, "reaction_energy_eV": {"rev-vdW-DF2": -0.45, "r²SCAN+rVV10": -0.52, "optB88-vdW": -0.28, "RPBE": -0.29, "range": "0.24 eV, 62% of their mean size (0.24 eV without RPBE)", "signs": "agree"}, "rates": {"about": "By transition-state theory, at kT/h over the highest in free energy of the top and the two sides, with no tunnelling, diffusion or count of equivalent paths. Where two fragments meet, a constant is per site, and is to be multiplied by both coverages. The adsorbate's atoms vibrate harmonically on a rigid slab, with imaginary modes and those under 50 cm⁻¹ raised to that, which understates the entropy of what is loosely bound.", "°C": [200, 300, 400], "forward": {"rev-vdW-DF2_zero_point_change_to_the_top_eV": -0.16, "rev-vdW-DF2_prefactor_over_the_top_at_300_°C_per_s": "2.2e+12", "log10_rate_constant_per_s": {"rev-vdW-DF2": [10.6, 10.9, 11.2], "r²SCAN+rVV10": [11.0, 11.2, 11.4], "optB88-vdW": [8.9, 9.5, 10.0], "RPBE": [9.0, 9.6, 10.0], "range": [2.1, 1.7, 1.4], "range_without_RPBE": [2.1, 1.7, 1.4]}}, "backward": {"rev-vdW-DF2_zero_point_change_to_the_top_eV": 0.02, "rev-vdW-DF2_prefactor_over_the_top_at_300_°C_per_s": "8.8e+12", "log10_rate_constant_per_s": {"rev-vdW-DF2": [4.5, 6.0, 7.1], "r²SCAN+rVV10": [4.2, 5.7, 6.8], "optB88-vdW": [4.6, 6.1, 7.1], "RPBE": [4.7, 6.1, 7.2], "range": [0.5, 0.4, 0.4], "range_without_RPBE": [0.4, 0.4, 0.3]}}}, "in_rev-vdW-DF2": {"apart": {"CH2CHCHCH*": "C to 3 Ru; H to 1 Ru; C to 1 Ru (×3)", "CHCHCHCH*": "C to 3 Ru (×2); H to 1 Ru (×2); C to 1 Ru (×2)", "H*": "H to 3 Ru"}, "along_the_path": {"before": {"eV_against_the_top_on_the_structures_mesh": -0.1, "parting_C7–H9_Å": 1.17, "bonded": "C to 3 Ru (×2); H to 1 Ru (×2); C to 1 Ru (×2)"}, "top": {"eV_against_the_top_on_the_structures_mesh": 0.0, "parting_C7–H9_Å": 1.46, "bonded": "C to 3 Ru (×2); H to 1 Ru (×2); C to 1 Ru (×2)"}, "after": {"eV_against_the_top_on_the_structures_mesh": -0.64, "parting_C7–H9_Å": 2.8, "bonded": "C to 3 Ru (×2); C to 1 Ru (×2); H to 3 Ru"}}, "at_the_top": {"bonds_to_the_slab_Å": {"C1–Ru(s)": [2.08, 2.1, 2.16], "H2–Ru(s)": [2.0], "C3–Ru(s)": [2.26], "C5–Ru(s)": [2.27], "C7–Ru(s)": [2.12, 2.17, 2.26], "H9–Ru(s)": [1.68]}, "own_bonds_Å": {"C1–H2": 1.16, "C1–C3": 1.44, "C3–H4": 1.09, "C3–C5": 1.46, "C5–H6": 1.09, "C5–C7": 1.45, "C7–H8": 1.13}, "bader_charge_e": -0.74, "bader_charges_e": {"C1": -0.42, "H2": 0.03, "C3": -0.07, "H4": 0.06, "C5": -0.07, "H6": 0.06, "C7": -0.37, "H8": 0.05, "H9": 0.0}, "work_function_eV": {"clean": 5.3, "with_it": 4.52}, "d_band_centre_of_the_bonded_atoms_when_clean_eV": -1.46, "largest_move_of_a_slab_atom_Å": 0.22, "wavenumbers_cm-1": "765i 164 230 314 349 430 473 503 531 646 673 746 769 822 907 924 1022 1070 1146 1152 1318 1324 1793 2416 2643 3048 3065", "structure_Å": "C1 0.00 0.00 1.45; H2 0.05 1.04 1.94; C3 0.65 -1.07 2.18; H4 1.42 -0.87 2.93; C5 -0.06 -2.34 2.20; H6 0.21 -3.10 2.94; C7 -1.37 -2.33 1.58; H8 -2.17 -2.97 2.06; H9 -2.03 -1.04 1.76; Ru(s) -1.49 -0.73 0.20; Ru(s) -0.05 1.63 0.03; Ru(s) 1.36 -0.78 0.05; Ru(s) -0.03 -3.13 0.07; Ru(s) -2.79 -3.14 0.02"}}, "run_times": ["a search for a fragment's poses with the learned potential PET-MAD (73 atoms): 453 s on 16 vCPUs (AMD EPYC).", "a search for a step's saddles with the learned potential PET-MAD (73 atoms): 363 s on 16 vCPUs (AMD EPYC).", "rev-vdW-DF2 search for a saddle and its ends in our DFT code, with the learned potential PET-MAD choosing the steps (73 atoms): 413 s on 16 vCPUs (AMD EPYC).", "rev-vdW-DF2 relaxation of a slab in our DFT code (64 atoms): 29 s on 16 vCPUs (AMD EPYC).", "rev-vdW-DF2 single point on a slab in our DFT code, with a search for lower electronic states, 3 runs (64 to 73 atoms): 16 to 347 s each on 16 vCPUs (AMD EPYC).", "r²SCAN+rVV10 single point on a slab in our DFT code, with a search for lower electronic states, 2 runs (64 to 73 atoms): 130 to 211 s each on 16 vCPUs (AMD EPYC).", "optB88-vdW single point on a slab in our DFT code, with a search for lower electronic states, 2 runs (64 to 73 atoms): 32 to 61 s each on 16 vCPUs (AMD EPYC).", "RPBE single point on a slab in our DFT code, with a search for lower electronic states, 2 runs (64 to 73 atoms): 24 to 52 s each on 16 vCPUs (AMD EPYC).", "searches for saddles and their ends with a learned potential, and not DFT (73 atoms): 5 s on one shared H100.", "rev-vdW-DF2 force constants of an adsorbate by finite differences in our DFT code, 2 runs (73 atoms): 365 to 567 s each on 16 vCPUs (AMD EPYC)."]}